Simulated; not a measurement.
{"material": "amorphous Sc₂O₃ on InP", "family": "amorphous insulators on silicon, germanium and other cubic channels", "design": {"channel": "InP", "host": "Sc", "guest": "Sc", "share": 0.4, "nitrogen": 0}, "what": "one periodic stack of amorphous Sc₂O₃ and InP(001), with two interfaces", "formula": "In48Sc58O99P40", "method": "A stack is periodic, with two abrupt interfaces on InP(001), and has no native oxide, interlayer, hydrogen or fixed charge. Both of the channel's faces end in In. The insulator has just enough extra anions to take the electrons of the faces' cut bonds. The insulator was melted and quenched between the faces by the learned potential PET-MAD, with every mass set to 25 u, under restraints that keep the channel whole, its back bonds free of anions, the anions apart and the film unpolarised. Then r²SCAN relaxed it for up to about eight steps at one k-point, with the channel's inner planes held, and lined up the two sides by the potentials at their atoms. The insulator's edges are medians over 6 cells of the glass alone, which PET-MAD quenched and r²SCAN relaxed. They are from PBE0 with 1/ε∞ of exact exchange, in one snapshot of PET-MAD's zero-point and 300 K vibrations. The channel's edges are HSE06's at r²SCAN's lattice, with the valence edge raised as spin–orbit coupling raises r²SCAN's. The code is our DFT code, but for the channel's lattice and spin–orbit shift and the glass's ε∞, which are VASP's.", "check_against_measurements": {"summary": "This method failed its check, against internal photoemission from one group on 12 channels and photoemission from seven groups on silicon. Between channels, a change in the insulator's conduction edge over the channel's valence edge was 0.68 eV off (root mean square), where 0.5 was allowed and predicting no change gives 0.70. A change of insulator was 0.69 eV off for electrons, against 0.64, and 0.87 for holes, against 0.92. Without silica, both were about twice as far off as predicting no change. Against internal photoemission, the conduction edges of insulators other than silica lay 0.5 eV too low on silicon, on average, and 0.5 eV too high on germanium. Barriers for holes were 0.7 eV too high on average, and Al₂O₃'s and HfO₂'s on silicon 0.9 to 2.3 eV too high. Nine of the alloy channels weren't compared, SiGe among them. The channel's gap, which the barrier for electrons subtracts, is unchecked, as are the density, the permittivity and the bonds.", "properties": {}}, "caveats": ["The potential feels no long-range field, and it sets where the ions near the interface end up, and so the interface's dipole. Melting eight pairs again in r²SCAN moved their mean barriers by up to 0.7 eV, and the standard errors leave that out.", "A stack has a gap if r²SCAN gives it over 0.3 eV at its one k-point. The others are averaged in, and the mean is unsound if they are the majority.", "By our own rule, a cell is partly crystallised if its cations' strongest Bragg peak is over half a perfect crystal's. Glassy ones have 0.15 to 0.4 of it, and some lie between.", "The hybrid's gaps of these glasses can miss those of real films by about 2 eV either way. Silica's is 9.9 eV against a measured 8.9 (Afanas'ev and Stesmans, 2000)."], "this_stack": {"electron_barrier_ev": 2.463, "hole_barrier_ev": 1.984, "r2scan_gap_at_one_k_point_ev": 1.76}, "mean_of_all_stacks": {"electron_barrier_ev": 2.495, "hole_barrier_ev": 1.953, "percent_with_a_gap": 100.0}, "partly_crystallised": false, "strongest_bragg_peak_of_the_cations": 0.177, "mean_atom_of_the_channel_faces": {"bonds_to_insulator_anions": 2.5, "bonds_to_insulator_cations": 0.688, "bonds_along_the_face": 0.0, "share_with_under_four_bonds": 0.0}, "largest_force_left_ev_angstrom": 0.252, "quench_ps": 13.8, "structure_from_learned_potential": {"lattice_angstrom": [[11.81, 0.0, 0.0], [0.0, 11.81, 0.0], [0.0, 0.0, 33.216]], "sites_fractional": [["In", 0.0232, 0.037, 0.4507], ["In", 0.2712, 0.2586, 0.4434], ["In", 0.0443, 0.5428, 0.4544], ["In", 0.2644, 0.7728, 0.4352], ["In", 0.495, 0.0065, 0.4462], ["In", 0.72, 0.2277, 0.4609], ["In", 0.5098, 0.5008, 0.434], ["In", 0.7819, 0.7615, 0.4567], ["P", 0.1256, 0.3828, 0.4037], ["P", 0.3815, 0.1278, 0.3972], ["P", 0.1179, 0.8893, 0.3991], ["P", 0.3848, 0.6355, 0.3955], ["P", 0.6416, 0.3655, 0.4002], ["P", 0.8685, 0.1324, 0.4079], ["P", 0.6362, 0.8743, 0.4063], ["P", 0.8878, 0.6297, 0.4075], ["In", 0.9979, 0.2533, 0.359], ["In", 0.2511, 0.0037, 0.3547], ["In", 0.0014, 0.7538, 0.3561], ["In", 0.2503, 0.4999, 0.3558], ["In", 0.5071, 0.2549, 0.3547], ["In", 0.7545, 0.0029, 0.3588], ["In", 0.5144, 0.763, 0.355], ["In", 0.7573, 0.5036, 0.3574], ["P", 0.125, 0.125, 0.3111], ["P", 0.375, 0.375, 0.3111], ["P", 0.125, 0.625, 0.3111], ["P", 0.375, 0.875, 0.3111], ["P", 0.625, 0.125, 0.3111], ["P", 0.875, 0.375, 0.3111], ["P", 0.625, 0.625, 0.3111], ["P", 0.875, 0.875, 0.3111], ["In", 0.0, 0.0, 0.2667], ["In", 0.25, 0.25, 0.2667], ["In", 0.0, 0.5, 0.2667], ["In", 0.25, 0.75, 0.2667], ["In", 0.5, 0.0, 0.2667], ["In", 0.75, 0.25, 0.2667], ["In", 0.5, 0.5, 0.2667], ["In", 0.75, 0.75, 0.2667], ["P", 0.125, 0.375, 0.2222], ["P", 0.375, 0.125, 0.2222], ["P", 0.125, 0.875, 0.2222], ["P", 0.375, 0.625, 0.2222], ["P", 0.625, 0.375, 0.2222], ["P", 0.875, 0.125, 0.2222], ["P", 0.625, 0.875, 0.2222], ["P", 0.875, 0.625, 0.2222], ["In", 0.0, 0.25, 0.1778], ["In", 0.25, 0.0, 0.1778], ["In", 0.0, 0.75, 0.1778], ["In", 0.25, 0.5, 0.1778], ["In", 0.5, 0.25, 0.1778], ["In", 0.75, 0.0, 0.1778], ["In", 0.5, 0.75, 0.1778], ["In", 0.75, 0.5, 0.1778], ["P", 0.125, 0.125, 0.1333], ["P", 0.375, 0.375, 0.1333], ["P", 0.125, 0.625, 0.1333], ["P", 0.375, 0.875, 0.1333], ["P", 0.625, 0.125, 0.1333], ["P", 0.875, 0.375, 0.1333], ["P", 0.625, 0.625, 0.1333], ["P", 0.875, 0.875, 0.1333], ["In", 0.0019, 0.9976, 0.0873], ["In", 0.2548, 0.2493, 0.0849], ["In", 0.0095, 0.4939, 0.0893], ["In", 0.2505, 0.7501, 0.0897], ["In", 0.4984, 0.0065, 0.0866], ["In", 0.7444, 0.2503, 0.0874], ["In", 0.4984, 0.4988, 0.0903], ["In", 0.7448, 0.7566, 0.0912], ["P", 0.1348, 0.3829, 0.0394], ["P", 0.3844, 0.1299, 0.0364], ["P", 0.1394, 0.8784, 0.0433], ["P", 0.3754, 0.6241, 0.0461], ["P", 0.6088, 0.3713, 0.0439], ["P", 0.8623, 0.1131, 0.0441], ["P", 0.6272, 0.8762, 0.0416], ["P", 0.8817, 0.6338, 0.0523], ["In", 0.9897, 0.2476, 0.0068], ["In", 0.2537, 0.0044, 0.9921], ["In", 0.0071, 0.7486, 0.0072], ["In", 0.2694, 0.5048, 0.9942], ["In", 0.4876, 0.266, 0.9848], ["In", 0.774, 0.9665, 0.995], ["In", 0.4899, 0.7585, 0.0031], ["In", 0.7567, 0.5036, 0.0164], ["O", 0.1493, 0.2744, 0.8199], ["O", 0.1694, 0.7253, 0.6502], ["O", 0.2363, 0.306, 0.6008], ["O", 0.1707, 0.1074, 0.5577], ["Sc", 0.471, 0.0295, 0.746], ["Sc", 0.894, 0.2003, 0.8851], ["Sc", 0.3565, 0.3573, 0.9018], ["O", 0.5324, 0.3238, 0.7096], ["Sc", 0.7915, 0.3562, 0.9447], ["Sc", 0.5733, 0.0851, 0.5321], ["O", 0.3423, 0.904, 0.469], ["Sc", 0.6827, 0.8435, 0.5367], ["O", 0.3431, 0.1342, 0.7707], ["O", 0.492, 0.6621, 0.9476], ["O", 0.5934, 0.7206, 0.6554], ["Sc", 0.9367, 0.9648, 0.5357], ["O", 0.6489, 0.3043, 0.8288], ["O", 0.4808, 0.5535, 0.7121], ["Sc", 0.5563, 0.502, 0.9374], ["O", 0.717, 0.4612, 0.6477], ["O", 0.2293, 0.0406, 0.8454], ["O", 0.1709, 0.1215, 0.4703], ["Sc", 0.3298, 0.4582, 0.6059], ["Sc", 0.1146, 0.1737, 0.9315], ["O", 0.1788, 0.9612, 0.6266], ["Sc", 0.1394, 0.9464, 0.8834], ["O", 0.4221, 0.0872, 0.6954], ["Sc", 0.956, 0.0967, 0.7123], ["O", 0.822, 0.9676, 0.7473], ["O", 0.0053, 0.9281, 0.7037], ["Sc", 0.4198, 0.8326, 0.5201], ["O", 0.5727, 0.4724, 0.4921], ["O", 0.6242, 0.3084, 0.9427], ["O", 0.0129, 0.4155, 0.6417], ["O", 0.9852, 0.6765, 0.9498], ["Sc", 0.875, 0.6825, 0.5684], ["O", 0.6268, 0.5612, 0.8038], ["O", 0.7452, 0.7639, 0.5948], ["O", 0.9837, 0.8119, 0.5626], ["O", 0.8619, 0.4736, 0.8085], ["Sc", 0.2909, 0.5266, 0.4974], ["O", 0.5649, 0.925, 0.4996], ["Sc", 0.2351, 0.127, 0.7236], ["O", 0.0357, 0.0959, 0.8838], ["Sc", 0.7351, 0.0936, 0.6226], ["O", 0.1348, 0.5891, 0.5776], ["O", 0.0781, 0.9145, 0.4996], ["O", 0.4054, 0.854, 0.6263], ["O", 0.6245, 0.4866, 0.5676], ["O", 0.3803, 0.4565, 0.5432], ["O", 0.4084, 0.3935, 0.7808], ["O", 0.2263, 0.6175, 0.9472], ["Sc", 0.3925, 0.4116, 0.7219], ["O", 0.7945, 0.8115, 0.6905], ["O", 0.7339, 0.1325, 0.5166], ["Sc", 0.5376, 0.4344, 0.8217], ["O", 0.5175, 0.4312, 0.8846], ["O", 0.5265, 0.0517, 0.8799], ["Sc", 0.0351, 0.48, 0.5457], ["Sc", 0.879, 0.5308, 0.8642], ["O", 0.5142, 0.2414, 0.5581], ["O", 0.4196, 0.2078, 0.929], ["O", 0.3816, 0.1281, 0.6213], ["O", 0.2545, 0.8232, 0.5464], ["O", 0.2912, 0.4359, 0.8535], ["O", 0.4096, 0.2381, 0.8556], ["Sc", 0.2355, 0.9978, 0.5127], ["Sc", 0.346, 0.9921, 0.651], ["O", 0.18, 0.6567, 0.4739], ["O", 0.9167, 0.0614, 0.5886], ["Sc", 0.6331, 0.4666, 0.6998], ["O", 0.7353, 0.6743, 0.5121], ["O", 0.7339, 0.9096, 0.9351], ["O", 0.8292, 0.6933, 0.8751], ["Sc", 0.8349, 0.0521, 0.7983], ["Sc", 0.7018, 0.2186, 0.7122], ["O", 0.6231, 0.0928, 0.7394], ["O", 0.2256, 0.4845, 0.6542], ["O", 0.1271, 0.1368, 0.989], ["Sc", 0.0996, 0.6757, 0.9065], ["O", 0.3605, 0.8553, 0.9745], ["Sc", 0.138, 0.8753, 0.6753], ["Sc", 0.075, 0.0876, 0.6102], ["Sc", 0.0835, 0.1151, 0.816], ["Sc", 0.7283, 0.4952, 0.5201], ["O", 0.6376, 0.9722, 0.6504], ["O", 0.8651, 0.5044, 0.5631], ["O", 0.3039, 0.2524, 0.5105], ["O", 0.2253, 0.7936, 0.8937], ["O", 0.4062, 0.4241, 0.9619], ["O", 0.9865, 0.6215, 0.5119], ["Sc", 0.3176, 0.2714, 0.8074], ["O", 0.234, 0.032, 0.9268], ["O", 0.0867, 0.1228, 0.7535], ["O", 0.7782, 0.2779, 0.5939], ["Sc", 0.1577, 0.325, 0.6536], ["Sc", 0.6126, 0.3475, 0.6027], ["Sc", 0.3389, 0.7381, 0.9328], ["O", 0.7633, 0.9376, 0.8384], ["O", 0.0765, 0.1616, 0.6665], ["Sc", 0.4954, 0.5952, 0.5506], ["Sc", 0.68, 0.9911, 0.887], ["O", 0.3679, 0.4133, 0.4597], ["O", 0.735, 0.1486, 0.893], ["Sc", 0.1015, 0.7533, 0.5248], ["O", 0.284, 0.2847, 0.6982], ["O", 0.8623, 0.3735, 0.9982], ["Sc", 0.5535, 0.7078, 0.7115], ["O", 0.0077, 0.3113, 0.556], ["Sc", 0.4651, 0.3317, 0.508], ["O", 0.8212, 0.8857, 0.501], ["Sc", 0.1177, 0.2342, 0.5195], ["Sc", 0.8708, 0.7897, 0.9256], ["Sc", 0.86, 0.4261, 0.6173], ["O", 0.7997, 0.3507, 0.499], ["O", 0.6535, 0.9819, 0.5739], ["O", 0.8679, 0.7248, 0.7835], ["O", 0.9992, 0.8313, 0.8868], ["O", 0.6244, 0.212, 0.6475], ["Sc", 0.582, 0.2366, 0.8845], ["O", 0.9093, 0.8696, 0.9796], ["Sc", 0.3371, 0.1823, 0.5681], ["Sc", 0.8893, 0.8205, 0.8345], ["O", 0.0472, 0.548, 0.871], ["Sc", 0.2839, 0.7522, 0.6035], ["O", 0.9767, 0.9638, 0.8112], ["O", 0.8352, 0.1924, 0.7522], ["O", 0.9109, 0.6232, 0.6289], ["O", 0.4625, 0.3805, 0.6308], ["Sc", 0.7642, 0.5775, 0.7735], ["O", 0.1874, 0.316, 0.911], ["O", 0.3829, 0.6214, 0.5965], ["O", 0.5359, 0.7695, 0.5589], ["Sc", 0.4585, 0.2283, 0.6625], ["O", 0.8556, 0.3771, 0.8891], ["O", 0.7036, 0.6201, 0.7172], ["O", 0.9728, 0.1257, 0.5079], ["O", 0.543, 0.1775, 0.4759], ["Sc", 0.798, 0.3186, 0.7947], ["O", 0.8066, 0.1072, 0.6785], ["O", 0.254, 0.9606, 0.7046], ["Sc", 0.3645, 0.0914, 0.8859], ["Sc", 0.1374, 0.3999, 0.8606], ["O", 0.9479, 0.2319, 0.9428], ["O", 0.9051, 0.1948, 0.825], ["Sc", 0.8992, 0.8299, 0.735], ["O", 0.4021, 0.6628, 0.5039], ["O", 0.7183, 0.5168, 0.9538], ["Sc", 0.8572, 0.2296, 0.5409], ["Sc", 0.0881, 0.5785, 0.6358], ["O", 0.732, 0.3936, 0.7427], ["O", 0.1344, 0.4302, 0.4994], ["Sc", 0.5773, 0.8474, 0.6155], ["Sc", 0.7615, 0.6838, 0.653], ["O", 0.3903, 0.0294, 0.5379], ["Sc", 0.6911, 0.9533, 0.7056], ["O", 0.5469, 0.8732, 0.7308]]}, "structure_after_r2scan": {"lattice_angstrom": [[11.81, 0.0, 0.0], [0.0, 11.81, 0.0], [0.0, 0.0, 33.216]], "sites_fractional": [["In", 0.0076, 0.0232, 0.4478], ["In", 0.2595, 0.249, 0.4399], ["In", 0.0252, 0.532, 0.4555], ["In", 0.2486, 0.759, 0.435], ["In", 0.4817, 0.9951, 0.4448], ["In", 0.7068, 0.2181, 0.4599], ["In", 0.4956, 0.5004, 0.4346], ["In", 0.7668, 0.7518, 0.4571], ["P", 0.1159, 0.3779, 0.4031], ["P", 0.3756, 0.1214, 0.3956], ["P", 0.1102, 0.8817, 0.3977], ["P", 0.3768, 0.6333, 0.3942], ["P", 0.6318, 0.3648, 0.4014], ["P", 0.858, 0.1281, 0.4062], ["P", 0.6297, 0.8697, 0.406], ["P", 0.8774, 0.626, 0.4073], ["In", 0.992, 0.2481, 0.3588], ["In", 0.245, 0.9972, 0.3545], ["In", 0.9944, 0.7468, 0.3559], ["In", 0.2446, 0.4944, 0.3561], ["In", 0.5036, 0.2518, 0.3549], ["In", 0.7489, 0.9974, 0.3582], ["In", 0.5102, 0.7593, 0.3549], ["In", 0.7512, 0.4984, 0.3581], ["P", 0.125, 0.125, 0.3111], ["P", 0.375, 0.375, 0.3111], ["P", 0.125, 0.625, 0.3111], ["P", 0.375, 0.875, 0.3111], ["P", 0.625, 0.125, 0.3111], ["P", 0.875, 0.375, 0.3111], ["P", 0.625, 0.625, 0.3111], ["P", 0.875, 0.875, 0.3111], ["In", 0.0, 0.0, 0.2667], ["In", 0.25, 0.25, 0.2667], ["In", 0.0, 0.5, 0.2667], ["In", 0.25, 0.75, 0.2667], ["In", 0.5, 0.0, 0.2667], ["In", 0.75, 0.25, 0.2667], ["In", 0.5, 0.5, 0.2667], ["In", 0.75, 0.75, 0.2667], ["P", 0.125, 0.375, 0.2222], ["P", 0.375, 0.125, 0.2222], ["P", 0.125, 0.875, 0.2222], ["P", 0.375, 0.625, 0.2222], ["P", 0.625, 0.375, 0.2222], ["P", 0.875, 0.125, 0.2222], ["P", 0.625, 0.875, 0.2222], ["P", 0.875, 0.625, 0.2222], ["In", 0.0, 0.25, 0.1778], ["In", 0.25, 0.0, 0.1778], ["In", 0.0, 0.75, 0.1778], ["In", 0.25, 0.5, 0.1778], ["In", 0.5, 0.25, 0.1778], ["In", 0.75, 0.0, 0.1778], ["In", 0.5, 0.75, 0.1778], ["In", 0.75, 0.5, 0.1778], ["P", 0.125, 0.125, 0.1333], ["P", 0.375, 0.375, 0.1333], ["P", 0.125, 0.625, 0.1333], ["P", 0.375, 0.875, 0.1333], ["P", 0.625, 0.125, 0.1333], ["P", 0.875, 0.375, 0.1333], ["P", 0.625, 0.625, 0.1333], ["P", 0.875, 0.875, 0.1333], ["In", 0.0025, 0.9962, 0.0874], ["In", 0.2551, 0.2487, 0.0851], ["In", 0.0086, 0.4949, 0.0888], ["In", 0.2518, 0.7493, 0.0897], ["In", 0.4997, 0.0039, 0.0871], ["In", 0.7469, 0.2477, 0.0878], ["In", 0.4986, 0.4989, 0.0901], ["In", 0.7463, 0.7545, 0.0904], ["P", 0.1349, 0.383, 0.0395], ["P", 0.3841, 0.1257, 0.0385], ["P", 0.1406, 0.8783, 0.0433], ["P", 0.3778, 0.6262, 0.0453], ["P", 0.6104, 0.3685, 0.0452], ["P", 0.8647, 0.1116, 0.0437], ["P", 0.6308, 0.8775, 0.0408], ["P", 0.8825, 0.634, 0.0497], ["In", 0.9931, 0.2441, 0.0058], ["In", 0.2509, 0.0072, 0.9925], ["In", 0.0113, 0.7497, 0.0052], ["In", 0.2696, 0.506, 0.9945], ["In", 0.4949, 0.2572, 0.9879], ["In", 0.782, 0.9638, 0.9938], ["In", 0.4881, 0.7653, 0.0023], ["In", 0.7596, 0.4958, 0.016], ["O", 0.151, 0.261, 0.8202], ["O", 0.1413, 0.7365, 0.6434], ["O", 0.2124, 0.2953, 0.5999], ["O", 0.1542, 0.1061, 0.5503], ["Sc", 0.4271, 0.9962, 0.7372], ["Sc", 0.8913, 0.1953, 0.8818], ["Sc", 0.3568, 0.3449, 0.9081], ["O", 0.5234, 0.296, 0.7086], ["Sc", 0.7867, 0.3374, 0.9458], ["Sc", 0.5531, 0.0731, 0.53], ["O", 0.3274, 0.8923, 0.4668], ["Sc", 0.6621, 0.8325, 0.5365], ["O", 0.309, 0.0951, 0.7653], ["O", 0.4902, 0.669, 0.946], ["O", 0.5712, 0.7227, 0.6581], ["Sc", 0.9223, 0.9545, 0.5335], ["O", 0.6268, 0.2888, 0.8295], ["O", 0.4454, 0.5159, 0.7126], ["Sc", 0.5474, 0.5089, 0.9384], ["O", 0.7082, 0.4829, 0.654], ["O", 0.2579, 0.0435, 0.8482], ["O", 0.1565, 0.1097, 0.4654], ["Sc", 0.3135, 0.4483, 0.6043], ["Sc", 0.11, 0.1681, 0.9283], ["O", 0.1342, 0.9841, 0.6183], ["Sc", 0.1459, 0.945, 0.879], ["O", 0.3774, 0.0718, 0.6887], ["Sc", 0.9362, 0.1108, 0.7051], ["O", 0.7603, 0.9359, 0.7504], ["O", 0.9629, 0.9436, 0.7004], ["Sc", 0.4005, 0.818, 0.518], ["O", 0.5558, 0.4647, 0.4925], ["O", 0.6335, 0.2588, 0.9465], ["O", 0.9973, 0.4168, 0.6283], ["O", 0.9926, 0.6779, 0.9475], ["Sc", 0.8526, 0.6734, 0.5672], ["O", 0.5845, 0.5384, 0.8085], ["O", 0.7195, 0.7516, 0.5936], ["O", 0.9624, 0.8023, 0.5614], ["O", 0.8327, 0.4671, 0.8123], ["Sc", 0.27, 0.5123, 0.4975], ["O", 0.5465, 0.9134, 0.4984], ["Sc", 0.2065, 0.1184, 0.7169], ["O", 0.0362, 0.0918, 0.8765], ["Sc", 0.7172, 0.081, 0.6211], ["O", 0.1204, 0.5901, 0.5738], ["O", 0.0608, 0.9012, 0.4977], ["O", 0.3804, 0.8503, 0.6225], ["O", 0.61, 0.4731, 0.5679], ["O", 0.3637, 0.4434, 0.5422], ["O", 0.3871, 0.3365, 0.7865], ["O", 0.2283, 0.616, 0.9461], ["Sc", 0.3801, 0.3686, 0.7289], ["O", 0.7866, 0.7811, 0.6931], ["O", 0.7139, 0.1217, 0.5154], ["Sc", 0.4942, 0.4131, 0.8288], ["O", 0.5228, 0.4061, 0.892], ["O", 0.5272, 0.0437, 0.8881], ["Sc", 0.0174, 0.4624, 0.5503], ["Sc", 0.8795, 0.519, 0.8651], ["O", 0.4945, 0.2318, 0.5536], ["O", 0.394, 0.1967, 0.9397], ["O", 0.3645, 0.1168, 0.6146], ["O", 0.2389, 0.8116, 0.5445], ["O", 0.3149, 0.4445, 0.8594], ["O", 0.4088, 0.2253, 0.8627], ["Sc", 0.2174, 0.9872, 0.5088], ["Sc", 0.3007, 0.9859, 0.6419], ["O", 0.1625, 0.6447, 0.4735], ["O", 0.8936, 0.0672, 0.5828], ["Sc", 0.6137, 0.4538, 0.7034], ["O", 0.7172, 0.6622, 0.5113], ["O", 0.7396, 0.8988, 0.9356], ["O", 0.8346, 0.6834, 0.8761], ["Sc", 0.8022, 0.0369, 0.7953], ["Sc", 0.6641, 0.1799, 0.7089], ["O", 0.5801, 0.0507, 0.7298], ["O", 0.2023, 0.488, 0.6496], ["O", 0.132, 0.1435, 0.9867], ["Sc", 0.1035, 0.6687, 0.903], ["O", 0.3589, 0.8601, 0.9731], ["Sc", 0.0811, 0.8877, 0.6629], ["Sc", 0.0495, 0.1251, 0.6009], ["Sc", 0.0458, 0.1244, 0.8089], ["Sc", 0.7142, 0.4817, 0.5197], ["O", 0.6401, 0.9529, 0.6512], ["O", 0.8469, 0.4924, 0.562], ["O", 0.2867, 0.2486, 0.5053], ["O", 0.2264, 0.7888, 0.8906], ["O", 0.4093, 0.4233, 0.9647], ["O", 0.9687, 0.6062, 0.5126], ["Sc", 0.3088, 0.1978, 0.8132], ["O", 0.2192, 0.0194, 0.9273], ["O", 0.0595, 0.1375, 0.7486], ["O", 0.7559, 0.277, 0.5923], ["Sc", 0.1377, 0.3301, 0.6517], ["Sc", 0.5849, 0.3234, 0.5962], ["Sc", 0.3357, 0.7406, 0.9321], ["O", 0.7517, 0.9202, 0.8391], ["O", 0.0526, 0.174, 0.6628], ["Sc", 0.4817, 0.5814, 0.5484], ["Sc", 0.6779, 0.9768, 0.8884], ["O", 0.3521, 0.4103, 0.4571], ["O", 0.7386, 0.1322, 0.8861], ["Sc", 0.0829, 0.7366, 0.5253], ["O", 0.2674, 0.276, 0.6949], ["O", 0.8674, 0.3695, 0.9965], ["Sc", 0.4991, 0.6771, 0.7089], ["O", 0.9954, 0.2844, 0.5559], ["Sc", 0.4483, 0.3206, 0.5033], ["O", 0.8025, 0.8755, 0.501], ["Sc", 0.096, 0.2262, 0.5116], ["Sc", 0.8811, 0.7907, 0.9234], ["Sc", 0.8312, 0.4249, 0.6173], ["O", 0.7857, 0.3389, 0.4983], ["O", 0.6294, 0.9714, 0.5732], ["O", 0.85, 0.7147, 0.7836], ["O", 0.0024, 0.8297, 0.8813], ["O", 0.5947, 0.1896, 0.6409], ["Sc", 0.5854, 0.2232, 0.885], ["O", 0.9231, 0.8765, 0.9768], ["Sc", 0.3151, 0.1761, 0.563], ["Sc", 0.8791, 0.8082, 0.8325], ["O", 0.0526, 0.5354, 0.8684], ["Sc", 0.2684, 0.7372, 0.6006], ["O", 0.9506, 0.9553, 0.7996], ["O", 0.7839, 0.1745, 0.7533], ["O", 0.8907, 0.6192, 0.6257], ["O", 0.4429, 0.3641, 0.6275], ["Sc", 0.7233, 0.567, 0.7782], ["O", 0.184, 0.3112, 0.9077], ["O", 0.371, 0.6083, 0.5953], ["O", 0.5153, 0.7577, 0.5574], ["Sc", 0.432, 0.2131, 0.6583], ["O", 0.8469, 0.3657, 0.8901], ["O", 0.6489, 0.6145, 0.7236], ["O", 0.9537, 0.1143, 0.5029], ["O", 0.5278, 0.1696, 0.4732], ["Sc", 0.7666, 0.3122, 0.795], ["O", 0.7958, 0.1322, 0.6722], ["O", 0.2031, 0.955, 0.6944], ["Sc", 0.3669, 0.0812, 0.8954], ["Sc", 0.1591, 0.3993, 0.8568], ["O", 0.9432, 0.2152, 0.941], ["O", 0.8916, 0.1894, 0.8203], ["Sc", 0.8795, 0.8325, 0.7383], ["O", 0.3848, 0.6484, 0.5017], ["O", 0.7062, 0.4964, 0.9551], ["Sc", 0.8387, 0.2137, 0.5412], ["Sc", 0.0668, 0.5835, 0.6318], ["O", 0.714, 0.4061, 0.7478], ["O", 0.1109, 0.418, 0.5008], ["Sc", 0.5566, 0.841, 0.6146], ["Sc", 0.7366, 0.6663, 0.6533], ["O", 0.3704, 0.0247, 0.5333], ["Sc", 0.6487, 0.8942, 0.7063], ["O", 0.4921, 0.8382, 0.7284]]}, "definitions": "The barrier for holes is the channel's valence edge less the insulator's, and that for electrons is the insulator's conduction edge less the channel's. By our own rule, the glass's valence edge passes over one filled level for every 20 anions, which in oxides usually puts it 0.2 to 0.7 eV under the highest, and with nitrogen can put it further. Its conduction edge passes over up to as many empty levels that are spread over fewer than ten atoms.", "run_times": ["r²SCAN and HSE06 on the channel's crystal in our DFT code (8 atoms): 28 s on 16 vCPUs (AMD EPYC).", "melt, quench and vibrations of the glass with PET-MAD, 6 runs (105 atoms): 959 to 2,937 s each on 4 vCPUs (AMD EPYC, Intel Xeon).", "r²SCAN relaxation of the glass in our DFT code, 6 runs (105 atoms): 75 to 466 s each on 16 vCPUs (AMD EPYC, Intel Xeon).", "levels of the glass in our DFT code, once with HSE06 and twice with dielectric-dependent PBE0, 6 runs (105 atoms): 253 to 497 s each on 16 vCPUs (AMD EPYC).", "melt and quench of the insulator on the channel with PET-MAD, 10 runs (245 atoms): 768 to 1,720 s each on 16 vCPUs (AMD EPYC, Intel Xeon).", "r²SCAN relaxation of the stack in our DFT code, 10 runs (245 atoms): 176 to 704 s each on 16 vCPUs (AMD EPYC, Intel Xeon)."]}